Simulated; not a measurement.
{"formula": "Tl3VSe4", "space_group": "I-43m", "property": "point defect", "of": {"defect": "Tl vacancy"}, "method": {"name": "HSE06 supercell at one k-point, with the atoms held where r²SCAN+rVV10 left them after a search in PBEsol, and corrected for its size", "program": "VASP 6.6.1, with our DFT code for the band gap and the permittivities, and pydefect 0.10.1 for the correction", "known_error": "This sort of defect wasn't checked systematically, but donors' levels deeper than 0.1 eV were 0.3 eV from measured ones on average, and anion vacancies' 0.5 eV; it binds localised holes less deeply than our study in r²SCAN, by up to 2 eV in the widest gaps."}, "notes": ["Charges from +1 to −1 were calculated, in a supercell of 48 atoms whose images lie 10.9 Å apart. There, at one mean-value k-point, away from Γ, VASP relaxed six defect structures with PBEsol, and then, with r²SCAN+rVV10, the best at each charge that the defect held. A relaxation stops, often at its first step in the second functional, once it is predicted to gain under 4 meV more in the first or 8 meV in the second, and that gain is counted. One that runs out of steps may have up to 50 meV left. The size correction (after Kumagai and Oba) uses a static permittivity of 21.", "The remaining notes are on the crystal's structure and ground state.", "The gap in r²SCAN+rVV10 is typically 20 to 30% too narrow, by our tests."], "structure": {"cell": {"a": 7.729}, "sites": [["Tl", "6b", 0, 0.5, 0.5], ["V", "2a", 0, 0, 0], ["Se", "8c", 0.1703, 0.1703, 0.1703]], "relaxed_in": "r²SCAN+rVV10", "starting_structure": "a calculated one from the Materials Project"}, "values": {"host_band_gap_eV": 2.3, "stable_charges": [0, -1], "further_charges_may_be_stable": true, "transition_levels": [{"charges": "0/-1", "above_valence_band_eV": 0.24, "below_conduction_band_eV": 2.07}]}, "ground_state": {"method": "r²SCAN+rVV10", "program": "our DFT code", "energy_above_hull_meV_per_atom": 0, "magnetic_order": "none"}, "notes_on_the_results": {"notes": ["VASP then ran HSE06 on two of the defect's structures and on the perfect cell, with the atoms held. Those are the states that were stable in r²SCAN or might become so, and the hybrid hasn't tested any other charge. The valence-band top is the perfect cell's highest level, moved by r²SCAN's step from its k-point to the true top, and the gap of 2.3 eV is HSE06's by our DFT code. These values leave out spin–orbit coupling, which narrows the ground state's gap by 0.02 eV.", "As the Fermi level rises through the gap, the defect's charge goes from 0 to −1. (0/−1) lies 0.24 eV above the valence-band top and 2.07 eV below the conduction-band bottom. No positive state was found to be stable in the gap (but no starting structure put a second hole into the first one's distortion).", "Counting from the valence-band top, the study from r²SCAN+rVV10's energies, in the same gap, has (0/−1) at 0.26 eV. That study's energy at a charge of 0 isn't plain r²SCAN's, whose self-interaction tends to spread a carrier. The trapped hole's energy is taken from its orbital, as calculated in the same structure without that carrier.", "At a charge of −1, its 8 nearest Se (at first 3.16 to 3.84 Å away) move about 0.05 Å outwards. At a charge of 0, with one unpaired electron and 71% of the atoms' spin on one V and two Se, its 8 nearest Se (at first 3.16 to 3.84 Å away) move by up to 0.1 Å outwards and 0.2 Å inwards."]}, "run_times": {"this_property": ["Our DFT code, r²SCAN single point, 2 runs (8 atoms): 6 s (4×4×4 k-mesh) and 10 s (6×6×6 k-mesh) on 4 vCPUs (AMD EPYC).", "Our DFT code, r²SCAN single point with band energies, 2 runs (8 atoms, 4×4×4 k-mesh): 10 s (bands at 19 k-points) and 11 s (bands at 7 k-points) on 4 vCPUs (AMD EPYC).", "Our DFT code, HSE06 single point (8 atoms, 4×4×4 k-mesh): 25 s on 16 vCPUs (Intel Xeon).", "Our DFT code, r²SCAN single point with band energies (8 atoms, 5×5×5 k-mesh, bands at 4 k-points): 14 s on 4 vCPUs (Intel Xeon).", "Our DFT code, r²SCAN DFPT Γ-point phonons, permittivity and Born charges with their ground state (8 atoms, 4×4×4 k-mesh, further k-points of its own for the field's response): 1.7 min on 4 vCPUs (Intel Xeon).", "pydefect, finite-size charge corrections, 9 runs: 1 to 3 s each on 4 vCPUs, summing to 17 s.", "Its runs, timed or not, include those on the perfect crystal, and the semilocal search for the defect's structures."]}}